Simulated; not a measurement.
{"formula": "Mg5InBi4", "space_group": "C2/m", "property": "relaxed structure and formation energy", "method": {"name": "r²SCAN+rVV10", "program": "our DFT code"}, "notes": ["A learned potential took the relaxation's first steps, and DFT finished it. No distortion of lower symmetry was looked for, except any that an order of spins or orbitals brings, so the crystal may be unstable against one.", "The values with spin–orbit coupling rest on a further run, with no atom moved. All the others leave it out. In our tests on six compounds, our DFT code and VASP differed by 0.01 eV per atom on average in the coupling's effect on the formation energy.", "The hull is built from a list of measured and predicted phases of these elements, in the same method. Most of those were relaxed by a learned potential and then loosely by DFT, which in a few left the potential's cell as it was.", "Without spin–orbit coupling, which lowers free atoms of Tl, Pb, Bi and Po, the cohesive energy is too high.", "The states at the Fermi level are averaged over about 0.1 eV.", "A label such as Mg1 counts that element's sites, in the structure's order.", "The formation energy is relative to hcp Mg, fcc In and rhombohedral Bi.", "Our list of phases has no other structure of this formula, so none was compared."], "values": {"formation_energy_eV_per_atom": -0.195, "energy_above_hull_meV_per_atom": 69, "cohesive_energy_eV_per_atom": 2.39, "band_gap_eV": 0.0, "states_at_fermi_level_per_eV_per_atom": 0.15, "unenhanced_sommerfeld_coefficient_mJ_per_K2_per_mol_of_atoms": 0.35, "density_g_per_cm3": 6.07, "volume_Å3_per_atom": 29.35, "magnetic_order": "none", "formation_energy_with_spin_orbit_eV_per_atom": -0.176, "band_gap_with_spin_orbit_eV": 0.0, "states_at_fermi_level_with_spin_orbit_per_eV_per_atom": 0.14, "dimensions_of_bonding": 3, "is_polar": false, "nearest_neighbours_Å": {"Mg–Bi": 2.87, "In–Bi": 3.13}, "neighbours": {"Mg1": "6 Bi (4 at 3.00 and 2 at 3.68 Å) and 2 In at 3.61 Å", "Mg2": "4 Bi (1 at 2.87, 2 at 2.96 and 1 at 3.05 Å) and 3 Mg (2 at 3.35 and 1 at 3.46 Å)", "Mg3": "4 Bi (1 at 2.87, 2 at 2.97 and 1 at 3.06 Å) and 3 Mg (2 at 3.36 and 1 at 3.46 Å)", "In": "6 Bi (4 at 3.13 and 2 at 3.59 Å) and 2 Mg at 3.61 Å", "Bi1": "7 Mg (6 at 2.96 to 3.06 and 1 at 3.68 Å) and 1 In at 3.59 Å", "Bi2": "4 Mg (2 at 2.87 and 2 at 3.00 Å) and 2 In at 3.13 Å"}, "shortest_distances_of_other_pairs_Å": {"Bi–Bi": 3.87}, "lowest_mixture_of_other_formulas": [{"formula": "Mg3Bi2", "space_group": "P-3m1", "share_of_atoms": 0.833, "formation_energy_eV_per_atom": -0.31, "structure_is_from": "the Materials Project"}, {"formula": "InBi", "space_group": "F-43m", "share_of_atoms": 0.133, "formation_energy_eV_per_atom": -0.04, "structure_is_from": "the Materials Project"}, {"formula": "In", "share_of_atoms": 0.033}], "energy_above_that_mixture_meV_per_atom": 69}, "structure": {"cell": {"a": 17.769, "b": 4.577, "c": 7.218, "beta": 91.3}, "sites": [["Mg", "2a", 0, 0, 0], ["Mg", "4i", 0.3187, 0, 0.9939], ["Mg", "4i", 0.319, 0, 0.5143], ["In", "2c", 0, 0, 0.5], ["Bi", "4i", 0.1774, 0, 0.747], ["Bi", "4i", 0.4476, 0, 0.7622]], "relaxed_in": "r²SCAN+rVV10", "before_relaxation": {"source": "a calculated one from the Alexandria database", "space_group": "C2/m", "cell": {"a": 17.925, "b": 4.685, "c": 7.274, "beta": 91.32}, "sites": [["Mg", "2a", 0, 0, 0], ["Mg", "4i", 0.3163, 0, 0.9935], ["Mg", "4i", 0.3169, 0, 0.5154], ["In", "2c", 0, 0, 0.5], ["Bi", "4i", 0.1735, 0, 0.7471], ["Bi", "4i", 0.4474, 0, 0.7639]]}}, "notes_on_the_results": {"notes": ["The InBi in the mixture lies 13 meV per atom below a measured form, which is in space group P4/nmm (COD 9008957).", "No moments survive from a start with parallel spins."], "on_the_method": {"known_error": "On compounds with a large volume per atom in our tests, it missed measured formation enthalpies by 0.06 eV per atom and volumes by 1.7% on average. Its competing phases and elements may have used any of our builds. Put on one zero, their energies agreed within 0.13 meV per atom in nine of ten, but about one magnetic run in fifty ended in another state."}}, "run_times": {"relaxation_and_ground_state": ["The learned potential PET-MAD, first guess at the structure, which DFT may not use (10 atoms): 13 s on 4 vCPUs (Intel Xeon).", "Our DFT code, r²SCAN+rVV10 single point, 2 runs (10 atoms): 15 s (36 k-points, spin-polarised) and 15 s (120 k-points, light settings) on 4 vCPUs (AMD EPYC).", "Our DFT code, r²SCAN+rVV10 single point, 2 runs (10 atoms): 11 s (120 k-points, spin-polarised, light settings) and 12 s (360 k-points) on 16 vCPUs (AMD EPYC).", "Our DFT code, r²SCAN+rVV10 relaxation (10 atoms, 162 k-points, 5 steps): 15 s on 16 vCPUs (AMD EPYC).", "Our DFT code, r²SCAN+rVV10 single point with band energies (10 atoms, 162 k-points, bands at 225 k-points): 18 s on 16 vCPUs (AMD EPYC).", "Our DFT code, r²SCAN+rVV10 single point with density of states (10 atoms, 80 k-points, 640-point k-mesh for the density of states): 14 s on 16 vCPUs (AMD EPYC).", "Our DFT code, r²SCAN+rVV10+SOC single point with density of states (10 atoms, 80 k-points, 640-point k-mesh for the density of states): 37 s on 16 vCPUs (AMD EPYC).", "Together these used 31 vCPU-minutes."]}}